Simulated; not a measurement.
{"formula": "Sc2Pt4Ga3", "space_group": "C2/m", "property": "Bader charges", "method": {"name": "r²SCAN, with Bader's analysis of the density", "program": "our DFT code", "known_error": "In our tests on over 100 crystals, our DFT code's and VASP's mean charges of an element differed by 0.01 e in the median, and by about 0.3 e at most, in perchlorates, where our DFT code's match a calculation with all the electrons."}, "notes": ["Sites are numbered by element in the order of the structure's list, and are given only where an element's atoms differ by 0.05 e or more.", "A Bader charge is not an oxidation state: in a salt it's usually smaller, and in an alloy it also counts how the atoms share the space.", "Our own script averages the atoms' charges, and gives any maximum of the density on a bond between two like atoms of a non-metal or metalloid to those atoms.", "Electrons between the atoms, as in an electride, count as an atom's unless the density has a maximum there.", "The values leave out spin–orbit coupling."], "structure": {"cell": {"a": 8.124, "b": 4.373, "c": 8.816, "beta": 103.19}, "sites": [["Sc", "4i", 0.429, 0, 0.2143], ["Pt", "4i", 0.1272, 0, 0.3043], ["Pt", "4i", 0.2757, 0, 0.8956], ["Ga", "2a", 0, 0, 0], ["Ga", "4i", 0.1849, 0, 0.5912]], "relaxed_in": "r²SCAN", "starting_structure": "a calculated one from the Alexandria database"}, "values": {"mean_charges_e": {"Sc": 1.67, "Pt": -1.25, "Ga": 0.55}, "charges_of_unlike_sites_e": {"Pt1": -1.41, "Pt2": -1.09}, "mean_basin_volumes_Å3": {"Sc": 10.1, "Pt": 22.5, "Ga": 14.1}}, "ground_state": {"method": "r²SCAN", "program": "our DFT code", "energy_above_hull_meV_per_atom": 96, "magnetic_order": "none"}, "run_times": {"this_property": ["Our DFT code, r²SCAN single point with Bader charges (9 atoms, 576 k-points): 17 s on 16 vCPUs (Intel Xeon)."]}}